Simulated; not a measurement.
{"formula": "Ba2CaTeO6", "space_group": "Fm-3m", "property": "surface energy and band edges", "of": {"face": "(1 1 0)", "termination": "2 O, with Ba2CaTeO2 at 1.37 Å beneath it as cut"}, "method": {"name": "r²SCAN on a slab, with HSE06 for the band edges that are marked so", "program": "dft", "known_error": "In our tests on ten faces, ionisation energies were on average 0.4 eV off in HSE06 and 0.8 in r²SCAN, and up to 1.1 and 1.7 too low (MgO), and seven faces' affinities 0.3 and 0.4 eV off on average, and up to 0.9 and 1.2; the surface energy is untested."}, "notes": ["The band edges are the crystal's own, and leave out the face's states in the gap.", "The cut breaks 24.0 Ba–O (2.98 Å) and 8.0 Ca–O (2.27 Å) bonds per nm², for the two new faces together.", "The slab is bare and stoichiometric. A learned potential (PET-OMat) chose its cut and starting positions, from which r²SCAN relaxed it, with its middle held. A reconstruction may have been missed.", "The values leave out spin–orbit coupling.", "The remaining notes are on the crystal's structure and ground state.", "The gap in r²SCAN is typically 20 to 30% too narrow, by our tests."], "values": {"surface_energy_J_per_m2": 1.26, "ionisation_energy_eV": 6.01, "electron_affinity_eV": 1.84, "ionisation_energy_hse06_eV": 6.77, "electron_affinity_hse06_eV": 1.54, "gap_at_face_eV": 3.01, "filled_surface_states_above_valence_top_eV": 0.44, "empty_surface_states_below_conduction_bottom_eV": 0.72, "tensile_surface_stress_averaged_over_directions_N_per_m": 0.0, "outer_atoms_move_out_from_slab_middle_A": {"O": -0.19}}, "structure": {"cell": {"a": 8.409}, "sites": [["Ba", "8c", 0.25, 0.25, 0.25], ["Ca", "4a", 0, 0, 0], ["Te", "4b", 0.5, 0.5, 0.5], ["O", "24e", 0.2705, 0, 0]], "relaxed_in": "r²SCAN", "starting_structure": "a calculated one from the Materials Project", "slab": {"atoms": 60, "thickness_A": 17.8, "surface_cell": {"a": 5.95, "b": 8.41, "gamma": 90.0}}}, "ground_state": {"method": "r²SCAN", "program": "dft", "energy_above_hull_meV_per_atom": 0, "magnetic_order": "none"}, "run_times": {"this_property": ["The learned potential PET-OMat, first guess at the structure, which DFT may not use (10 atoms): 10 s on 4 vCPUs (AMD EPYC).", "The learned potential PET-OMat, screening and relaxations of candidate slabs, 3 runs (at most 128 atoms): from 73 s (1 face) to 3.9 min (7 faces) on 16 vCPUs, summing to 7.0 min.", "r²SCAN single point, 6 runs (cell with vacuum): from 16 s (50 atoms, 16 k-points) to 53 s (100 atoms, 8 k-points) on 16 vCPUs, summing to 2.7 min.", "r²SCAN single point, 7 runs: from 8 s (10 atoms, 108 k-points) to 52 s (40 atoms, 12 k-points, cell with vacuum) on 4 vCPUs (AMD EPYC), summing to 2.9 min.", "r²SCAN relaxation in a fixed cell, 6 runs (cell with vacuum): from 11 s (30 atoms, 9 k-points, 5 steps) to 55 s (100 atoms, 6 k-points, 6 steps) on 16 vCPUs (AMD EPYC), summing to 2.8 min.", "r²SCAN single point with band energies, 3 runs (cell with vacuum): from 49 s (50 atoms, 16 k-points, bands at 17 k-points) to 1.9 min (100 atoms, 8 k-points, bands at 18 k-points) on 16 vCPUs (AMD EPYC), summing to 3.6 min.", "r²SCAN single point with band energies (10 atoms, 4×4×4 k-mesh, bands at 1 k-point): 7 s on 4 vCPUs (AMD EPYC).", "HSE06 single point with band energies (10 atoms, 4×4×4 k-mesh, bands at 1 k-point): 12 s on 16 vCPUs (Intel Xeon 6975P-C).", "HSE06 single point, 3 runs (cell with vacuum): from 3.3 min (30 atoms, 9 k-points) to 34 min (60 atoms, 6 k-points) on 16 vCPUs (AMD EPYC), summing to 46 min.", "Together these used 17 vCPU-hours.", "These runs were for 3 cuts of its faces together."]}}